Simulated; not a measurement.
{"formula": "Sr6Sb3As", "space_group": "P2_1/c", "property": "relaxed structure and formation energy", "method": {"name": "r²SCAN+rVV10", "program": "dft"}, "notes": ["A learned potential took the relaxation's first steps, and DFT finished it. No distortion of lower symmetry was looked for, except any that an order of spins or orbitals brings, so the crystal may be unstable against one.", "The values with spin–orbit coupling rest on a further run, with no atom moved. All the others leave it out.", "The hull is built from a list of measured and predicted phases of these elements, in the same method. Most of those were relaxed by a learned potential and then loosely by DFT, which in a few left the potential's cell as it was.", "A label such as Sr1 counts that element's sites, in the structure's order.", "The formation energy is relative to fcc Sr (ferromagnetic in r²SCAN+rVV10, unlike the real metal; the moments lower that metal by about 8 meV per Sr atom), rhombohedral Sb and grey As.", "Our list of phases has no other structure of this formula, so none was compared.", "The gap in r²SCAN+rVV10 is typically 20 to 30% too narrow, by our tests."], "structure": {"cell": {"a": 8.026, "b": 8.586, "c": 13.899, "beta": 124.9}, "sites": [["Sr", "4e", 0.1259, 0.1821, 0.4335], ["Sr", "4e", 0.2469, 0.6971, 0.4258], ["Sr", "4e", 0.4017, 0.0725, 0.257], ["Sb", "2a", 0, 0, 0], ["Sb", "4e", 0.2219, 0.0777, 0.7475], ["As", "2d", 0.5, 0, 0.5]], "relaxed_in": "r²SCAN+rVV10", "before_relaxation": {"source": "a calculated one from the Alexandria database", "space_group": "P2_1/c", "cell": {"a": 8.066, "b": 8.638, "c": 13.96, "beta": 124.36}, "sites": [["Sr", "4e", 0.1274, 0.1803, 0.4365], ["Sr", "4e", 0.2421, 0.6987, 0.4221], ["Sr", "4e", 0.4008, 0.0718, 0.2568], ["Sb", "2a", 0, 0, 0], ["Sb", "4e", 0.2177, 0.0783, 0.7442], ["As", "2d", 0.5, 0, 0.5]]}}, "values": {"formation_energy_eV_per_atom": -1.22, "energy_above_hull_meV_per_atom": 61, "cohesive_energy_eV_per_atom": 3.53, "band_gap_eV": 1.21, "gap_is_direct": true, "least_direct_gap_eV": 1.21, "density_g_per_cm3": 4.08, "volume_Å3_per_atom": 39.28, "magnetic_order": "none", "formation_energy_with_spin_orbit_eV_per_atom": -1.221, "band_gap_with_spin_orbit_eV": 1.14, "least_direct_gap_with_spin_orbit_eV": 1.14, "dimensions_of_bonding": 3, "is_polar": false, "nearest_neighbours_Å": {"Sr–As": 3.02, "Sr–Sb": 3.19}, "neighbours": {"Sr1": "1 As at 3.02 Å and 4 Sb at 3.22 to 4.07 Å", "Sr2": "1 As at 3.09 Å, 4 Sb (3 at 3.19 to 3.65 and 1 at 4.21 Å) and 2 Sr at 4.10 and 4.13 Å", "Sr3": "1 As at 3.06 Å and 3 Sb (1 at 3.22, 1 at 3.30 and 1 at 3.32 Å) [SrAsSb₃, with angles of 90 to 137°]", "Sb1": "6 Sr (2 at 3.19 and 4 at 3.22 Å) [octahedron, angles 83 to 97°]", "Sb2": "8 Sr at 3.30 to 4.21 Å", "As": "6 Sr (2 at 3.02, 2 at 3.06 and 2 at 3.09 Å) [AsSr₆ octahedron, angles 84 to 96°]"}, "lowest_mixture_of_other_formulas": [{"formula": "Sr3Sb2", "space_group": "Pnma", "share_of_atoms": 0.75, "formation_energy_eV_per_atom": -1.257, "structure_is_by_analogy": true}, {"formula": "Sr3As2", "space_group": "Pnma", "share_of_atoms": 0.25, "formation_energy_eV_per_atom": -1.357, "structure_is_by_analogy": true}], "energy_above_that_mixture_meV_per_atom": 61}, "notes_on_the_results": {"notes": ["The relaxed crystal is itself among the listed phases, one from Alexandria.", "No moments survive from a start with parallel spins.", "The band gap is direct, at Γ."], "on_the_method": {"known_error": "On compounds with a large volume per atom in our tests, it missed measured formation enthalpies by 0.06 eV per atom and volumes by 1.7% on average. Its competing phases and elements may have used any of our builds. Put on one zero, their energies agreed within 0.13 meV per atom in nine of ten, but about one magnetic run in fifty ended in another state."}}, "run_times": {"relaxation_and_ground_state": ["The learned potential PET-MAD, first guess at the structure, which DFT may not use (20 atoms): 15 s on 4 vCPUs (AMD EPYC).", "r²SCAN+rVV10 single point (20 atoms, 12 k-points, spin-polarised): 15 s on 16 vCPUs (AMD EPYC).", "r²SCAN+rVV10 single point (20 atoms, 8 k-points): 17 s on 4 vCPUs (Intel Xeon).", "r²SCAN+rVV10 relaxation, 2 runs (20 atoms): 15 s (60 k-points, 2 steps) and 19 s (12 k-points, 7 steps) on 16 vCPUs (AMD EPYC).", "r²SCAN+rVV10 single point with band energies, 2 runs (20 atoms, 12 k-points): 7 s (bands at 10 k-points) and 23 s (bands at 55 k-points) on 16 vCPUs (AMD EPYC).", "r²SCAN+rVV10+SOC single point with band energies (20 atoms, 8 k-points, bands at 12 k-points): 21 s on 16 vCPUs (AMD EPYC).", "Together these used 29 vCPU-minutes."]}}